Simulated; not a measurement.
{"molecule": "Ir(NMe2)3", "what": "How tris(dimethylamido)iridium ionises, takes up an electron and breaks into ions, in the gas", "formula": "C6H18IrN3", "ligands": {"NMe2": "dimethylamido"}, "about": "Each species is calculated as one molecule in vacuum, in its lowest form found. Molecules are chosen to fill series, and some have never been made.", "series": ["The ions of M(NMe2)3, in the gas", "The ions of IrX3, in the gas", "The ions of Ir(NMe2)ₙ, in the gas", "Ions by the loss of NMe2 from M(NMe2)3, in the gas", "Ions by the loss of X from IrX3, in the gas", "Ions by the loss of NMe2 from Ir(NMe2)ₙ, in the gas"], "method": {"program": "PySCF 2.15.1, with density fitting. Our own code converges most of its orbitals, by direct minimisation, moves the atoms, and does some of its sums in a faster order.", "structures": "Relaxed in ωB97X-D3(BJ) and def2-TZVP (def2-SVP on C and H past 12 atoms), with core potentials beyond Kr, and with diffuse s and p functions for an anion. Differences of its forces gave the harmonic vibrations. Hirshfeld's charges and spins rest on spherical, spin-restricted Hartree–Fock atoms in their ground configurations, with fractional fillings.", "search": "A neutral's shapes, conformers and spins were searched with the learned potential OrbMol-v2, and then with DFT. Each ion was relaxed in its likely spins, first in def2-SVP, from the neutral's structure, from forms that the potential proposed and, with up to 8 atoms, from stretched and bent ones. NMe2⁺ also started with a hydrogen moved on to the radical's N, O or S. An ion is given in the lowest form that any start reached, even if its bonds changed. Other isomers weren't searched for, and may lie lower.", "energies": "Differences of single points on those structures, with all electrons and scalar relativity (X2C), in x2c-TZVPPall with diffuse s, p and d functions (on H, x2c-TZVPall with a diffuse s). Each electronic state is the lowest found in ωB97X-D3(BJ), and the other methods start from it. Open shells are unrestricted, and so is a singlet where that was found to lower it. The main method is ωB97M-V, whose VV10 term is added after convergence, and B2GP-PLYP is a double hybrid. Each species has the spin that is lowest in ωB97M-V, unless all three other functionals put another lower. PBE0, and r²SCAN more so, tend to spread a hole or an extra electron too widely, which makes such ions too stable. An anion counts only if it holds its electron, in ωB97M-V and at its own structure, since the energy of one that doesn't depends on the basis.", "shared_terms": "Every method's value includes the same spin–orbit shift, from two-component X2C with Boettger's screening, in a split-valence basis, with 30% exact and 70% non-collinear Slater exchange, whose spin part is scaled where a transition metal's spin would otherwise change. In tests that scaling itself lowered a state by up to 0.14 eV (2% of an ionisation energy), and which states had it isn't recorded. The shift can also miss much of a degenerate level's lowering, which matters most in small radicals of heavy metals. Adiabatic values and thresholds are for 0 K, with the same unscaled zero-point energies. Vertical ones have none. An affinity is positive where the anion lies below the neutral.", "neutrals_whose_search_was_refined_in_PBE0-D3(BJ)_in_dft": ["NMe2"]}, "checks_against_measurements": ["On 24 measured vertical ionisation energies of transition metals' compounds (d⁰ and d¹⁰ halides and oxides, metallocenes and two carbonyls), ωB97M-V is off by a mean of 0.22 eV (2.3%), which passes the limit of 5% that was set beforehand, as do its trends. It had no case like this one, so this counts as unchecked.", "On 23 measured adiabatic ionisation energies of transition metals' compounds (small oxides, carbonyls, Cp compounds and three monofluorides), ωB97M-V is off by a mean of 0.22 eV (2.9%), which passes the limit of 5% that was set beforehand, as do its trends. It had no case like this one, so this counts as unchecked.", "On 36 measured adiabatic electron affinities of transition metals' compounds (mostly oxides and carbonyls, with only two halides), ωB97M-V is off by a mean of 0.20 eV (9.8%), which passes the limit of 12% that was set beforehand, as do its trends. It had no case like this one, so this counts as unchecked.", "On 14 measured vertical detachment energies (two thirds of them of metal halides' closed-shell anions), ωB97M-V is off by a mean of 0.13 eV (2.7%), but that is too few to judge. It gave no value for 1 more. Its mean signed error is -2.0%, and its largest is 0.22 eV. Its differences between related molecules are 17% off, and 5 of the 5 that are clearly not zero have the right sign. The other methods' mean errors are PBE0-D3(BJ) 11.1% on 14, r²SCAN-D4 15.0% on 14, B2GP-PLYP-D3(BJ) 5.4% on 14, CCSD(T) 1.2% on 14.", "On 16 measured thresholds of dissociative ionisation (of halomethanes, three hydrides and three carbonyls), ωB97M-V is off by a mean of 0.25 eV (2.1%), which passes the limit of 3% that was set beforehand, as do its trends. It had no case like this one, so this counts as unchecked.", "Vertical affinities and the other thresholds have no check of their own."], "check_of_the_search": "120 of these molecules, of up to 25 atoms, were drawn at random and calculated again from other starts, with twice the search. Of 63 main-group ones, 59 kept their ionisation energies and adiabatic affinity within 0.05 eV (about 0.5% of an ionisation energy), and in 1 a value changed by over 0.2 eV or only one search found the ion. Of 57 with a transition metal, 54 kept their ionisation energies and adiabatic affinity within 0.05 eV (about 0.5% of an ionisation energy), and in none a value changed by over 0.2 eV or only one search found the ion.", "check_in_a_second_code": "Psi4 1.11 repeated ωB97M-V's single points for 56 small molecules drawn at random, from its own first guess and with no search for the electronic state. Of 99 adiabatic ionisation energies and affinities, 88 agree within 0.02 eV (about 0.2% of an ionisation energy, or 1% of an affinity), and 9 differ by over 0.1 eV. In 8 of those Psi4's total energies are the higher, as they would be if it stopped in a higher state. The median difference is 0.3 meV. ", "doubts": ["Some of these results are doubtful; see the notes after them."], "ionisation": {"vertical_ionisation_energy": {"eV": {"ωB97M-V": 6.74, "PBE0-D3(BJ)": 6.57, "r²SCAN-D4": 6.49, "B2GP-PLYP-D3(BJ)": 6.66}, "agreement": "They agree on its sign, and span 0.25 eV (4% of ωB97M-V's).", "of_which_eV": {"spin–orbit": -0.17}}, "adiabatic_ionisation_energy": {"eV": {"ωB97M-V": 6.72, "PBE0-D3(BJ)": 6.57, "r²SCAN-D4": 6.49, "B2GP-PLYP-D3(BJ)": 6.65}, "agreement": "They agree on its sign, and span 0.23 eV (3% of ωB97M-V's).", "of_which_eV": {"zero-point": 0.02, "spin–orbit": -0.16}}, "the_ion's_relaxation_from_the_neutral's_structure_in_ωB97M-V_eV": -0.04, "the_orbital_that_is_emptied_in_ωB97M-V": {"percent_on": {"Ir 5d": 67, "Ir 6s": 25, "N 2p": 4}, "rms_radius_Å": 1.4, "without_that_electron_it_is_a": "doublet"}}, "attachment": {"adiabatic_electron_affinity": {"eV": {"ωB97M-V": 0.06, "PBE0-D3(BJ)": -0.09, "r²SCAN-D4": -0.09, "B2GP-PLYP-D3(BJ)": -0.22}, "agreement": "They disagree on its sign, and span 0.28 eV (467% of ωB97M-V's).", "of_which_eV": {"zero-point": 0.13, "spin–orbit": 0.03}}, "anion's_vertical_detachment_energy": {"eV": {"ωB97M-V": 1.04, "PBE0-D3(BJ)": 0.92, "r²SCAN-D4": 0.84, "B2GP-PLYP-D3(BJ)": 0.78}, "agreement": "They agree on its sign, and span 0.26 eV (25% of ωB97M-V's).", "of_which_eV": {"spin–orbit": -0.03}}, "the_extra_electron's_orbital_in_the_relaxed_anion_in_ωB97M-V": {"percent_on": {"Ir 5d": 51, "N 2p": 24, "H 1s": 7, "Ir 6s": 6, "N 2s": 6, "beyond the free atoms' filled and partly filled shells": 4}, "rms_radius_Å": 1.9, "without_that_electron_it_is_a": "singlet"}, "notes": ["At the neutral's structure, Ir(NMe2)3⁻ isn't bound in these calculations, so no vertical affinity is given."]}, "breaking": {"a_threshold_is": "The least energy that an electron has to bring, for two parts at rest in their lowest forms. An ion can appear later than that, since no barrier or rate of breaking is calculated, and attachment happens only at the molecule's resonances, which aren't calculated either. A negative threshold means that the step gives out energy. To break a bond into neutrals or an ion pair, an electron usually has to excite the molecule first, which can take several eV more than the energy given. Only the breaks that are listed were calculated, and another, such as one within a ligand or the loss of H2 or HX, may need less.", "breaks": [{"parts": [{"species": "Ir(NMe2)2", "name": "bis(dimethylamido)iridium", "spins": {"Ir(NMe2)2": "doublet", "Ir(NMe2)2⁺": "triplet", "Ir(NMe2)2⁻": "singlet"}, "in_ωB97M-V_eV": {"adiabatic ionisation energy": 7.13, "adiabatic electron affinity": 1.04}}, {"species": "NMe2", "name": "dimethylaminyl radical", "spins": {"NMe2": "doublet", "NMe2⁺": "singlet", "NMe2⁻": "singlet"}, "in_ωB97M-V_eV": {"adiabatic ionisation energy, to NMe2⁺ (rearranged)": 5.76, "adiabatic electron affinity": 0.47}, "notes": ["NMe2⁺ has 1 stretched or broken C–H bond (1.97 Å) and 1 new N–H contact at a bonding distance (1.02 Å).", "In the search's def2-SVP, the lowest form with the neutral's bonds is a triplet 3.2 eV higher, which may not be a minimum."]}], "thresholds": [{"bond dissociation energy at 0 K": "Ir(NMe2)3 → Ir(NMe2)2 + NMe2", "eV": {"ωB97M-V": 2.89, "PBE0-D3(BJ)": 2.95, "r²SCAN-D4": 2.9, "B2GP-PLYP-D3(BJ)": 3.15}, "agreement": "They agree on its sign, and span 0.26 eV (9% of ωB97M-V's).", "of_which_eV": {"zero-point": -0.12, "spin–orbit": -0.26}}, {"dissociative ionisation": "e⁻ + Ir(NMe2)3 → Ir(NMe2)2⁺ + NMe2 + 2 e⁻", "eV": {"ωB97M-V": 10.02, "PBE0-D3(BJ)": 9.92, "r²SCAN-D4": 9.83, "B2GP-PLYP-D3(BJ)": 10.3}, "agreement": "They agree on its sign, and span 0.47 eV (5% of ωB97M-V's).", "of_which_eV": {"zero-point": -0.13, "spin–orbit": -0.19}, "dissociation_energy_of_Ir(NMe2)3⁺_into_these_in_ωB97M-V_eV": 3.3}, {"dissociative ionisation": "e⁻ + Ir(NMe2)3 → Ir(NMe2)2 + NMe2⁺ (rearranged) + 2 e⁻", "eV": {"ωB97M-V": 8.65, "PBE0-D3(BJ)": 8.84, "r²SCAN-D4": 8.89, "B2GP-PLYP-D3(BJ)": 8.88}, "agreement": "They agree on its sign, and span 0.24 eV (3% of ωB97M-V's).", "of_which_eV": {"zero-point": 0.03, "spin–orbit": -0.26}, "dissociation_energy_of_Ir(NMe2)3⁺_into_these_in_ωB97M-V_eV": 1.93}, {"dissociative attachment": "e⁻ + Ir(NMe2)3 → Ir(NMe2)2⁻ + NMe2", "eV": {"ωB97M-V": 1.85, "PBE0-D3(BJ)": 1.95, "r²SCAN-D4": 1.95, "B2GP-PLYP-D3(BJ)": 2.03}, "agreement": "They agree on its sign, and span 0.18 eV (10% of ωB97M-V's).", "of_which_eV": {"zero-point": -0.2, "spin–orbit": -0.07}, "dissociation_energy_of_Ir(NMe2)3⁻_into_these_in_ωB97M-V_eV": 1.91}, {"dissociative attachment": "e⁻ + Ir(NMe2)3 → Ir(NMe2)2 + NMe2⁻", "eV": {"ωB97M-V": 2.43, "PBE0-D3(BJ)": 2.55, "r²SCAN-D4": 2.5, "B2GP-PLYP-D3(BJ)": 2.69}, "agreement": "They agree on its sign, and span 0.26 eV (11% of ωB97M-V's).", "of_which_eV": {"zero-point": -0.2, "spin–orbit": -0.26}, "dissociation_energy_of_Ir(NMe2)3⁻_into_these_in_ωB97M-V_eV": 2.48}, {"ion pair": "e⁻ + Ir(NMe2)3 → Ir(NMe2)2⁻ + NMe2⁺ (rearranged) + e⁻", "eV": {"ωB97M-V": 7.61, "PBE0-D3(BJ)": 7.83, "r²SCAN-D4": 7.94, "B2GP-PLYP-D3(BJ)": 7.77}, "agreement": "They agree on its sign, and span 0.33 eV (4% of ωB97M-V's).", "of_which_eV": {"zero-point": -0.05, "spin–orbit": -0.07}}]}], "notes": ["In ωB97M-V the lowest dissociative ionisation here is e⁻ + Ir(NMe2)3 → Ir(NMe2)2 + NMe2⁺ (rearranged) + 2 e⁻, at 8.65 eV. It's the lowest in the other methods too.", "Of the thresholds given, the lowest whose ion keeps its own bonds is e⁻ + Ir(NMe2)3 → Ir(NMe2)2⁺ + NMe2 + 2 e⁻, at 10.02 eV.", "In ωB97M-V the lowest dissociative attachment here is e⁻ + Ir(NMe2)3 → Ir(NMe2)2⁻ + NMe2, at 1.85 eV. It's the lowest in the other methods too."]}, "structures": [{"species": "Ir(NMe2)3", "spin": "singlet", "spins_relaxed": ["singlet", "triplet", "quintet"], "starts_relaxed": {"by the learned potential": 46, "by DFT": 4}, "in_ωB97X-D3(BJ)": {"parts": [{"part": "Ir", "count": 1, "Hirshfeld_charge_e": 0.19}, {"part": "NMe2", "count": 3, "distances_Å": {"Ir–N": 1.857}, "Hirshfeld_charge_e": -0.06}], "angles_degrees": {"N–Ir–N": [120]}, "zero_point_energy_eV": 6.741, "atoms_Å": "Ir 0.000 0.000 0.000; C 1.060 2.572 0.900; N 1.083 1.123 1.008; C 2.045 0.646 1.987; H 0.321 2.885 0.151; H 0.797 3.036 1.870; H 2.052 2.961 0.599; H 3.070 0.971 1.723; H 2.027 -0.450 2.035; H 1.815 1.046 2.993; C -2.890 0.257 0.364; N -1.674 -0.492 0.636; C -1.909 -1.667 1.460; H -2.665 1.132 -0.259; H -3.357 0.606 1.305; H -3.631 -0.372 -0.165; H -2.617 -2.359 0.966; H -0.965 -2.199 1.638; H -2.343 -1.382 2.437; C 1.336 -1.867 -1.811; N 0.591 -0.630 -1.644; C 0.356 0.060 -2.902; H 2.325 -1.673 -2.267; H 0.793 -2.569 -2.472; H 1.489 -2.352 -0.838; H -0.208 0.985 -2.727; H 1.313 0.317 -3.395; H -0.220 -0.577 -3.599"}}, {"species": "Ir(NMe2)3⁺", "spin": "doublet", "⟨S²⟩_in_ωB97M-V": 0.75, "spins_relaxed": ["doublet", "quartet"], "starts_relaxed": {"by the learned potential": 36, "by DFT": 3}, "in_ωB97X-D3(BJ)": {"parts": [{"part": "Ir", "count": 1, "Hirshfeld_charge_e": 0.56, "Hirshfeld_spin": 0.9}, {"part": "NMe2", "count": 3, "distances_Å": {"Ir–N": 1.849}, "Hirshfeld_charge_e": 0.15, "Hirshfeld_spin": 0.04}], "angles_degrees": {"N–Ir–N": [120]}, "zero_point_energy_eV": 6.761, "atoms_Å": "Ir 0.000 0.000 0.000; C 1.040 2.568 0.863; N 1.080 1.118 1.001; C 2.033 0.611 1.980; H 0.298 2.860 0.104; H 0.764 3.039 1.821; H 2.026 2.952 0.552; H 3.059 0.916 1.715; H 1.995 -0.489 2.017; H 1.797 1.001 2.984; C -2.867 0.292 0.346; N -1.668 -0.485 0.634; C -1.874 -1.670 1.456; H -2.617 1.164 -0.277; H -3.325 0.653 1.282; H -3.605 -0.324 -0.195; H -2.571 -2.366 0.961; H -0.919 -2.192 1.621; H -2.292 -1.390 2.438; C 1.333 -1.877 -1.767; N 0.587 -0.633 -1.635; C 0.335 0.078 -2.882; H 2.325 -1.687 -2.210; H 0.788 -2.587 -2.411; H 1.477 -2.343 -0.780; H -0.231 1.002 -2.688; H 1.286 0.349 -3.371; H -0.251 -0.551 -3.572"}}, {"species": "Ir(NMe2)3⁻", "spin": "doublet", "⟨S²⟩_in_ωB97M-V": 0.75, "spins_relaxed": ["doublet", "quartet"], "starts_relaxed": {"by the learned potential": 32, "by DFT": 4}, "in_ωB97X-D3(BJ)": {"parts": [{"part": "Ir", "count": 1, "Hirshfeld_charge_e": 0.07, "Hirshfeld_spin": 0.68}, {"part": "NMe2", "count": 1, "distances_Å": {"Ir–N": 1.946}, "Hirshfeld_charge_e": -0.36, "Hirshfeld_spin": 0.04}, {"part": "NMe2", "count": 2, "distances_Å": {"Ir–N": 1.961}, "Hirshfeld_charge_e": -0.36, "Hirshfeld_spin": 0.14}], "angles_degrees": {"N–Ir–N": [95, 132, 133]}, "zero_point_energy_eV": 6.615, "atoms_Å": "Ir 0.000 0.000 0.000; C 1.208 2.565 1.016; N 1.101 1.129 1.140; C 1.926 0.647 2.223; H 0.580 2.920 0.187; H 0.883 3.089 1.945; H 2.256 2.889 0.819; H 3.003 0.889 2.066; H 1.832 -0.445 2.312; H 1.638 1.100 3.200; C -2.946 0.007 -0.252; N -1.804 -0.739 0.212; C -2.031 -2.159 0.128; H -2.759 1.087 -0.142; H -3.859 -0.247 0.334; H -3.196 -0.183 -1.323; H -2.207 -2.514 -0.915; H -1.158 -2.704 0.519; H -2.923 -2.464 0.722; C 0.917 -2.099 -1.865; N 0.320 -0.792 -1.765; C -0.586 -0.538 -2.855; H 1.469 -2.217 -2.827; H 0.174 -2.932 -1.824; H 1.631 -2.251 -1.041; H -1.002 0.478 -2.773; H -0.070 -0.622 -3.839; H -1.446 -1.250 -2.886"}}], "notes_on_the_results": {"doubts": ["The singlet of Ir(NMe2)2⁺ lies too close to its triplet to be sure of its spin."]}, "run_times": ["search over shapes, conformers and spins, with the learned potential OrbMol-v2, 2 runs (19 to 28 atoms): 64 to 117 s each on 4 vCPUs (AMD EPYC).", "ωB97X-D3(BJ) relaxations of a neutral species, with its vibrations, and its single points in four functionals and with spin–orbit coupling, and its ions at that structure, its Hartree–Fock orbitals and its dipole in small fields, in PySCF (28 atoms): 3,507 s on 16 vCPUs (AMD EPYC).", "search over the ions' shapes, conformers and spins, with the learned potential OrbMol-v2, 3 runs (9 to 28 atoms): 78 to 247 s each on 4 vCPUs (AMD EPYC).", "ωB97X-D3(BJ) relaxations of a cation, with its vibrations, and its single points in four functionals and with spin–orbit coupling, in PySCF (28 atoms): 2,949 s on 16 vCPUs (AMD EPYC).", "ωB97X-D3(BJ) relaxations of an anion, with its vibrations, and its single points in four functionals and with spin–orbit coupling, in PySCF (28 atoms): 4,166 s on 16 vCPUs (AMD EPYC).", "ωB97X-D3(BJ) relaxations of a neutral species, with its vibrations, and its single points in four functionals and with spin–orbit coupling, and its ions at that structure, its Hartree–Fock orbitals and its dipole in small fields, in PySCF (19 atoms): 3,799 s on 8 vCPUs (Intel Xeon).", "ωB97X-D3(BJ) relaxations of a cation, with its vibrations, and its single points in four functionals and with spin–orbit coupling, in PySCF (19 atoms): 1,944 s on 8 vCPUs (AMD EPYC).", "ωB97X-D3(BJ) relaxations of an anion, with its vibrations, and its single points in four functionals and with spin–orbit coupling, in PySCF (19 atoms): 2,942 s on 8 vCPUs (AMD EPYC).", "ωB97X-D3(BJ) relaxations of a neutral species, with its vibrations, and its single points in four functionals and with spin–orbit coupling, and its ions at that structure, its Hartree–Fock orbitals and its dipole in small fields, in PySCF (9 atoms): 333 s on 4 vCPUs (AMD EPYC).", "ωB97X-D3(BJ) relaxations of a cation, with its vibrations, and its single points in four functionals and with spin–orbit coupling, in PySCF (9 atoms): 185 s on 4 vCPUs (Intel Xeon).", "ωB97X-D3(BJ) relaxations of an anion, with its vibrations, and its single points in four functionals and with spin–orbit coupling, in PySCF (9 atoms): 236 s on 4 vCPUs (AMD EPYC)."]}